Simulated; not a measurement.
{"formula": "Ti5Bi2As2", "space_group": "Cmce", "property": "magnetic ground state among collinear orders", "method": {"name": "r²SCAN", "program": "dft", "known_error": "On metals with no moment on V to Ni or in an f shell in our tests, it told rightly whether a magnet has a net moment or is an antiferromagnet in 4 of 7, gave moments to 7 of 18 that have no magnetic order, and made weak magnets' moments several times too large. Its competing phases and elements may have used any of our builds. Put on one zero, their energies agreed within 0.13 meV per atom in nine of ten, but about one magnetic run in fifty ended in another state."}, "notes": ["The moments are spins alone, and a site's is that within a sphere whose radius is about 0.4 of its atom's shortest bond.", "A label such as Ti2 counts that element's sites, in the structure's order.", "The values with spin–orbit coupling rest on a further run, with no atom moved and the spins started along c. All the others leave it out."], "structure": {"cell": {"a": 13.85, "b": 7.057, "c": 7.029}, "sites": [["Ti", "4a", 0, 0, 0], ["Ti", "16g", 0.1142, 0.145, 0.3447], ["Bi", "8d", 0.2063, 0, 0], ["As", "8f", 0, 0.1489, 0.643]], "relaxed_in": "r²SCAN", "starting_structure": "a calculated one from the Alexandria database"}, "values": {"magnetic_order": "antiferromagnetic", "kind_of_order_is_decided_in_this_method": false, "net_moment_μB_per_formula_unit": 0.0, "site_moments_μB": {"Ti2": [0.21, -0.21]}, "with_spin_orbit": {"sizes_of_spin_moments_μB": {"Ti": {"from": 0.0, "to": 0.22}}}, "without_it_on_the_same_k_points": {"sizes_of_spin_moments_μB": {"Ti": {"from": 0.0, "to": 0.22}}}}, "ground_state": {"method": "r²SCAN", "program": "dft", "energy_above_hull_meV_per_atom": 78}, "notes_on_the_results": {"notes": ["The magnetic order is undecided, since the lowest states are too close to rank with confidence. The values are for one of them. Spins are opposed in all of the Ti2–Ti2 pairs at 2.99 Å and in none at 3.16 Å. The spins form alternating (010) layers, 1.5 to 2.0 Å apart. Only some starts reach its moments, and DFT often gives such a metal moments that the real one lacks, so this one's may not be real.", "This is the lowest state found from 40 collinear starts. With the two compared states relaxed and with the full k-points, this state lies 0.5 meV per magnetic atom below the state without moments. The atoms that count as magnetic here are 4/5 of the Ti."]}}